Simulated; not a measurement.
{"material": "amorphous SiO₂/largely crystalline HfO₂ with an oxide layer of 75% Nd and 25% Dy", "family": "dipole layers between amorphous silica and largely crystalline hafnia", "design": {"dopant": "Dy", "codopant": "Nd", "share": 75}, "added_cations_1e14_per_cm2": {"Dy": 1.81, "Nd": 5.44}, "method": "Learned potentials made this structure. NEP89 quenched the two films, and PET-MAD relaxed them, and then, with every mass set to 25 u, melted the middle of the stack at 5000 K, held it at 3200 K for 4.5 ps, cooled it to 1400 K in 9 ps and then to 100 K, and relaxed it. r²SCAN in our DFT code at 500 eV (PAW, Γ point, dipole correction) then relaxed it for up to 12 steps, towards 0.12 eV/Å. Atoms tagged 0 stayed where the potentials put them, and those tagged 2 moved as one body. The undoped stacks' and crystalline oxides' values were calculated beforehand in our DFT code, with the same PAW files. A threshold shift is the vacuum step of a blank, which is the same stack with a layer of HfO₂, less this stack's. The learned potential is poor for open 4f shells, so it melted Y in place of Dy, and only the DFT relaxation tells the two apart. There Dy is trivalent, with its 4f electrons held in the core, so their levels are left out of the gap. The learned potential is poor for open 4f shells, so it melted La in place of Nd, and only the DFT relaxation tells the two apart. There Nd is trivalent, with its 4f electrons held in the core, so their levels are left out of the gap.", "check_against_measurements": "This method missed its check: for six elements, differences between mean shifts were 0.32 V off, where 0.25 was allowed and predicting no change gives 0.44. That supports a large change's direction, and not its size. The other quantities are unchecked. Measured with Dy alone, in other stacks: about −0.25 V from a 1 nm cap, of which an unknown share reached the interface (Van Elshocht et al., Journal of Vacuum Science and Technology B 27, 209, 2009). No measured shift was compared for Nd.", "limits": "There is no silicon channel, gate metal or fixed charge, and the layer was put at the interface by hand. The potentials have no explicit long-range electrostatics. PET-MAD's energies favour large dipoles more than r²SCAN's do, so it probably exaggerates differences between layers. The slab's free faces can set its gap. The melt's height is fixed by an assumed volume for each oxide, which the added thickness mostly repeats.", "note": "This is one small glass. Its step scatters from glass to glass by 0.6 to 1.2 V, depending on the layer, so only the mean of many is a prediction. A state's shares are as our DFT code divides it among the atoms, and another division would give other shares.", "caution": "Some of these results are doubtful; see the notes after them.", "zero_of_the_shifts": "The blank only adds HfO₂ to HfO₂, which should shift nothing, yet its vacuum step lies 0.26 ± 0.05 V from that of the stack with no layer, for an unknown cause. So the zero of these shifts is unsure by about that much, and those from the blank were mostly more negative than the measured ones.", "threshold_shift_of_all_cells_V": {"mean": -0.584, "standard_error": 0.072, "cells": 128, "mean_from_the_stack_with_no_layer": -0.319}, "r2SCAN": {"vacuum_step_hafnia_less_silica_eV": -2.028, "slab_gap_eV": 4.029, "highest_filled_state_shares": {"O": 0.95, "Si": 0.03, "Hf": 0.0, "Dy": 0.0, "Nd": 0.01}, "lowest_empty_state_shares": {"O": 0.47, "Si": 0.01, "Hf": 0.32, "Dy": 0.01, "Nd": 0.21}, "threshold_shift_V": 0.104, "largest_force_left_eV_per_angstrom": 0.116, "dopants": {"Dy": {"effective_coordination_number": 5.97, "oxygen_bond_angstrom": 2.261, "share_of_its_oxygens_on_Si": 0.38, "share_of_its_oxygens_on_Hf": 0.77}, "Nd": {"effective_coordination_number": 5.07, "oxygen_bond_angstrom": 2.389, "share_of_its_oxygens_on_Si": 0.43, "share_of_its_oxygens_on_Hf": 0.75}}, "Si_O_Si_bridges": 40, "oxygens_on_one_Si": 16, "O_O_bonds": 0}, "structure_from_the_learned_potentials": {"cell_angstrom": [10.5, 10.5, 29.0], "elements": "O O O O O Si O Si O O O O Si O Si O Si O Si O O O O Si O Si Si Si O Si O O O Si O Si Si O Si Si O O Si O O Si O Si O O O O O O O Si Si O O O O Si O O O O O O Si O O Si O O O O Hf O Hf Hf Hf Hf O O O O O O O Hf O O O O O O Hf O Hf Hf O O O O O O Hf O O O O Hf O Hf O O O Hf O Hf O O O O Hf O O O O O Hf Hf Hf O O Hf Hf O O Hf O Hf Hf Hf O Dy Nd O O O Nd Nd O O O Dy O O O O Nd Nd O Nd", "tags": "11101000101010011001111111101001000111111101001000110011101000000100001011211122222121222121112122121111212211212121222222112212221211111211211211111111111111111111", "positions_angstrom": [[3.865, 2.15, 9.629], [2.423, 7.794, 9.76], [3.56, 3.536, 11.89], [7.817, 4.798, 7.77], [9.666, 8.177, 13.906], [1.522, 1.25, 6.019], [5.402, 3.393, 7.513], [4.64, 0.647, 6.15], [6.004, 3.398, 10.752], [2.52, 8.545, 5.199], [4.125, 4.684, 9.558], [1.077, 5.396, 6.5], [4.334, 0.651, 9.213], [9.558, 6.74, 7.731], [8.636, 4.002, 6.614], [9.427, 1.215, 9.224], [1.865, 6.878, 10.959], [3.071, 0.876, 5.905], [10.462, 2.067, 8.372], [0.509, 7.405, 11.724], [2.458, 8.394, 14.266], [7.554, 6.798, 9.424], [5.238, 1.769, 12.731], [6.78, 4.001, 12.037], [2.795, 0.32, 15.48], [2.378, 6.82, 13.87], [5.597, 0.282, 12.048], [1.106, 8.886, 5.916], [7.705, 5.308, 18.148], [4.436, 5.568, 5.518], [0.708, 10.421, 5.456], [0.787, 3.062, 9.4], [4.964, 9.688, 5.516], [10.241, 6.297, 6.312], [1.336, 2.779, 5.413], [6.993, 10.232, 16.531], [4.371, 3.395, 10.495], [10.236, 9.968, 12.019], [4.423, 3.072, 13.205], [9.877, 8.468, 12.306], [8.515, 7.809, 11.659], [9.499, 5.052, 9.829], [2.011, 4.146, 6.046], [6.958, 8.638, 16.876], [1.316, 8.785, 7.543], [4.153, 4.334, 7.998], [3.719, 3.057, 14.601], [5.995, 3.208, 5.988], [0.04, 7.7, 5.534], [4.352, 5.691, 7.138], [0.064, 3.727, 11.812], [7.328, 5.532, 11.75], [7.597, 3.036, 5.883], [9.241, 5.176, 5.644], [3.034, 10.199, 9.112], [0.379, 4.284, 10.335], [7.259, 7.048, 10.978], [9.753, 3.099, 7.354], [4.532, 9.887, 12.869], [5.626, 4.54, 5.124], [3.855, 8.33, 7.438], [4.02, 8.399, 5.808], [4.667, 7.1, 5.072], [5.421, 1.825, 5.384], [1.115, 1.322, 7.564], [5.293, 0.219, 10.428], [2.792, 3.655, 7.399], [5.012, 0.698, 7.734], [2.661, 8.774, 8.46], [3.067, 4.83, 5.004], [5.624, 4.275, 13.204], [8.626, 5.834, 8.699], [5.812, 0.854, 20.437], [5.622, 0.315, 15.864], [2.24, 2.029, 23.995], [5.621, 9.074, 19.321], [4.085, 1.836, 19.977], [5.31, 3.417, 19.398], [7.489, 8.426, 23.568], [2.238, 5.84, 22.473], [0.489, 8.428, 23.571], [0.489, 3.176, 23.57], [7.49, 6.953, 22.18], [9.302, 7.2, 16.461], [0.488, 9.678, 21.986], [7.172, 0.103, 12.184], [0.49, 1.705, 22.18], [5.74, 7.281, 23.994], [0.49, 4.428, 21.988], [7.35, 5.001, 16.188], [9.237, 9.72, 23.941], [10.466, 0.299, 17.518], [2.681, 3.374, 19.852], [0.311, 5.172, 18.197], [9.238, 2.029, 23.994], [0.369, 2.398, 19.01], [3.99, 8.426, 23.571], [7.488, 1.704, 22.18], [3.718, 6.476, 16.741], [5.738, 5.84, 22.472], [3.678, 6.194, 14.651], [1.622, 9.119, 18.85], [3.886, 8.658, 16.748], [8.279, 8.31, 19.412], [2.239, 7.28, 23.996], [2.043, 5.788, 20.314], [5.738, 0.591, 22.47], [9.239, 7.279, 23.996], [1.715, 7.07, 16.719], [3.534, 4.693, 17.614], [3.987, 4.426, 21.989], [7.95, 8.151, 15.078], [7.488, 9.677, 21.984], [3.712, 9.188, 18.654], [3.987, 9.676, 21.987], [5.81, 5.771, 20.29], [2.236, 9.721, 23.944], [2.238, 0.591, 22.471], [0.489, 6.954, 22.181], [9.239, 0.592, 22.469], [5.739, 2.03, 23.995], [5.738, 4.472, 23.946], [2.358, 0.721, 20.396], [9.286, 0.292, 20.293], [7.489, 3.176, 23.571], [3.989, 1.704, 22.181], [8.223, 2.721, 19.274], [3.988, 6.953, 22.184], [7.487, 4.427, 21.987], [2.236, 4.471, 23.947], [7.366, 4.289, 19.866], [9.239, 5.84, 22.471], [7.369, 10.109, 19.8], [6.02, 8.359, 14.461], [5.737, 6.162, 16.582], [0.187, 5.845, 16.326], [3.913, 5.06, 19.617], [9.238, 4.47, 23.944], [3.927, 0.731, 18.313], [0.59, 0.441, 19.423], [5.739, 9.722, 23.943], [0.75, 4.139, 19.881], [4.232, 9.639, 14.806], [3.989, 3.176, 23.572], [4.031, 7.03, 18.733], [6.479, 7.227, 18.548], [1.104, 9.429, 16.003], [9.311, 5.43, 20.372], [8.232, 10.217, 15.465], [1.521, 5.43, 10.351], [4.498, 2.4, 16.586], [8.98, 1.245, 11.438], [7.532, 6.16, 14.441], [8.036, 3.239, 12.608], [7.363, 0.517, 17.907], [5.484, 6.639, 13.324], [5.844, 7.565, 11.42], [6.726, 3.19, 16.29], [1.041, 5.975, 14.321], [2.855, 6.674, 12.279], [9.498, 5.166, 13.16], [9.044, 2.2, 17.319], [9.363, 4.4, 15.634], [10.384, 7.382, 19.478]]}, "structure_after_r2SCAN": {"cell_angstrom": [10.5, 10.5, 29.0], "elements": "O O O O O Si O Si O O O O Si O Si O Si O Si O O O O Si O Si Si Si O Si O O O Si O Si Si O Si Si O O Si O O Si O Si O O O O O O O Si Si O O O O Si O O O O O O Si O O Si O O O O Hf O Hf Hf Hf Hf O O O O O O O Hf O O O O O O Hf O Hf Hf O O O O O O Hf O O O O Hf O Hf O O O Hf O Hf O O O O Hf O O O O O Hf Hf Hf O O Hf Hf O O Hf O Hf Hf Hf O Dy Nd O O O Nd Nd O O O Dy O O O O Nd Nd O Nd", "tags": "11101000101010011001111111101001000111111101001000110011101000000100001011211122222121222121112122121111212211212121222222112212221211111211211211111111111111111111", "positions_angstrom": [[3.971, 2.138, 9.719], [2.449, 7.816, 9.768], [3.705, 3.643, 11.937], [7.817, 4.798, 7.77], [9.546, 7.837, 13.683], [1.522, 1.25, 6.019], [5.402, 3.393, 7.513], [4.64, 0.647, 6.15], [6.122, 3.503, 10.746], [2.52, 8.545, 5.199], [4.166, 4.681, 9.555], [1.077, 5.396, 6.5], [4.354, 0.633, 9.221], [9.558, 6.74, 7.731], [8.636, 4.002, 6.614], [9.455, 1.208, 9.25], [1.871, 6.865, 10.925], [3.071, 0.876, 5.905], [10.462, 2.067, 8.372], [0.444, 7.319, 11.596], [2.595, 8.38, 14.351], [7.471, 6.706, 9.406], [5.251, 1.751, 12.634], [6.954, 4.019, 12.027], [3.169, 0.315, 15.611], [2.498, 6.823, 13.881], [5.711, 0.286, 11.994], [1.106, 8.886, 5.916], [7.931, 5.176, 18.154], [4.436, 5.568, 5.518], [0.708, 10.421, 5.456], [0.786, 3.062, 9.398], [4.964, 9.688, 5.516], [10.241, 6.297, 6.312], [1.336, 2.779, 5.413], [7.246, 10.095, 16.58], [4.476, 3.431, 10.52], [10.289, 9.915, 12.108], [4.558, 3.073, 13.214], [9.843, 8.411, 12.171], [8.488, 8.019, 11.364], [9.531, 5.069, 9.817], [2.011, 4.146, 6.046], [7.155, 8.512, 16.954], [1.316, 8.785, 7.543], [4.153, 4.334, 7.998], [3.91, 3.047, 14.641], [5.995, 3.208, 5.988], [0.04, 7.7, 5.534], [4.352, 5.691, 7.138], [0.175, 3.806, 11.814], [7.519, 5.585, 11.84], [7.597, 3.036, 5.883], [9.241, 5.176, 5.644], [3.025, 10.218, 9.093], [0.422, 4.315, 10.311], [7.275, 7.055, 10.952], [9.753, 3.099, 7.354], [4.792, 9.844, 12.943], [5.626, 4.54, 5.124], [3.855, 8.33, 7.438], [4.02, 8.399, 5.808], [4.667, 7.1, 5.072], [5.421, 1.825, 5.384], [1.115, 1.322, 7.564], [5.296, 0.102, 10.416], [2.792, 3.655, 7.399], [5.012, 0.698, 7.734], [2.661, 8.774, 8.46], [3.067, 4.83, 5.004], [5.831, 4.203, 13.247], [8.626, 5.834, 8.699], [6.057, 0.696, 20.465], [5.874, 0.184, 15.927], [2.489, 1.883, 24.019], [5.862, 8.922, 19.388], [4.341, 1.705, 20.006], [5.549, 3.278, 19.444], [7.739, 8.281, 23.592], [2.487, 5.694, 22.496], [0.739, 8.282, 23.594], [0.739, 3.03, 23.594], [7.739, 6.808, 22.204], [9.645, 7.197, 16.524], [0.738, 9.532, 22.01], [7.296, 0.246, 12.063], [0.739, 1.559, 22.204], [5.99, 7.136, 24.018], [0.739, 4.282, 22.011], [7.496, 4.773, 16.231], [9.487, 9.575, 23.965], [10.726, 0.216, 17.539], [2.908, 3.222, 19.888], [0.524, 5.063, 18.218], [9.488, 1.883, 24.018], [0.584, 2.279, 19.04], [4.239, 8.28, 23.595], [7.738, 1.558, 22.204], [3.929, 6.319, 16.777], [5.988, 5.694, 22.496], [3.814, 6.18, 14.642], [1.818, 8.981, 18.832], [4.017, 8.562, 16.834], [8.513, 8.14, 19.441], [2.488, 7.134, 24.02], [2.286, 5.648, 20.33], [5.988, 0.445, 22.493], [9.488, 7.134, 24.019], [1.941, 6.904, 16.805], [3.775, 4.529, 17.63], [4.236, 4.28, 22.013], [8.15, 7.998, 15.147], [7.738, 9.531, 22.008], [3.962, 9.051, 18.772], [4.237, 9.53, 22.011], [6.047, 5.633, 20.32], [2.486, 9.576, 23.968], [2.488, 0.445, 22.494], [0.739, 6.808, 22.205], [9.489, 0.446, 22.493], [5.988, 1.885, 24.019], [5.988, 4.326, 23.97], [2.61, 0.542, 20.412], [9.523, 0.164, 20.321], [7.738, 3.03, 23.594], [4.239, 1.558, 22.205], [8.452, 2.596, 19.315], [4.238, 6.807, 22.208], [7.736, 4.281, 22.011], [2.486, 4.325, 23.971], [7.612, 4.163, 19.889], [9.489, 5.695, 22.495], [7.628, 9.945, 19.831], [6.218, 8.241, 14.547], [5.938, 6.028, 16.613], [0.388, 5.729, 16.336], [4.149, 4.899, 19.633], [9.488, 4.324, 23.967], [4.18, 0.58, 18.359], [0.82, 0.329, 19.458], [5.989, 9.576, 23.967], [0.976, 4.028, 19.904], [4.48, 9.537, 14.841], [4.239, 3.03, 23.595], [4.273, 6.881, 18.758], [6.685, 7.07, 18.577], [1.579, 9.29, 16.322], [9.569, 5.286, 20.391], [8.455, 10.046, 15.488], [1.6, 5.427, 10.261], [4.659, 2.145, 16.547], [9.178, 1.256, 11.456], [7.686, 5.991, 14.554], [8.21, 3.234, 12.569], [7.674, 0.372, 17.942], [5.685, 6.514, 13.413], [5.854, 7.445, 11.505], [6.891, 2.966, 16.354], [1.164, 5.967, 14.351], [2.821, 6.715, 12.274], [9.631, 5.177, 13.223], [9.278, 2.04, 17.372], [9.543, 4.284, 15.688], [10.572, 7.188, 19.359]]}, "notes_on_the_results": {"known_limit": "Where our DFT code holds a lanthanide's 4f shell in the core, it uses pslibrary's PAW files with an added f projector. That projector was set by agreement with VASP, so a repeat in VASP isn't wholly independent. "}, "run_times": ["melt and quench of 2 cells with the learned potential PET-MAD, 64 runs (164 atoms): 2,217 to 6,336 s each on 4 vCPUs (AMD EPYC, Intel Xeon).", "r²SCAN relaxation in our DFT code, 128 runs (164 atoms): 153 to 1,060 s each on 16 vCPUs (AMD EPYC, Intel Xeon).", "HSE06 single point in our DFT code, 4 runs (164 atoms): 430 to 1,171 s each on 16 vCPUs (AMD EPYC, Intel Xeon)."]}